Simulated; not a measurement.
{"formula": "K2CaSnBr6", "space_group": "R3", "property": "band gap", "method": {"name": "HSE06, without phonons or spin–orbit coupling, but for the values that name the coupling", "program": "dft"}, "notes": ["The change that spin–orbit coupling makes to the gap is from HSE06 made self-consistent with it.", "Coordinates of k are in the reciprocal axes of the conventional cell."], "structure": {"cell": {"a": 7.894, "c": 19.509}, "sites": [["K", "3a", 0, 0, 0], ["K", "3a", 0, 0, 0.4978], ["Ca", "3a", 0, 0, 0.7162], ["Sn", "3a", 0, 0, 0.2169], ["Br", "9b", 0.0677, 0.7278, 0.7914], ["Br", "9b", 0.0721, 0.3525, 0.2926]], "relaxed_in": "r²SCAN+rVV10", "starting_structure": "a calculated one from the Alexandria database"}, "values": {"band_gap_eV": 4.11, "gap_type": "direct", "valence_top_at": "zone-boundary point k = (0, 0, 1.5)", "conduction_bottom_at": "zone-boundary point k = (0, 0, 1.5)", "least_direct_gap_eV": 4.11, "band_gap_with_spin_orbit_eV": 3.96, "gap_type_with_spin_orbit": "indirect", "least_direct_gap_with_spin_orbit_eV": 4.01}, "ground_state": {"method": "r²SCAN+rVV10", "program": "dft", "energy_above_hull_meV_per_atom": 45, "band_gap_eV": 3.63, "band_gap_with_spin_orbit_eV": 3.47, "magnetic_order": "none"}, "notes_on_the_results": {"notes": ["The conduction bands are as low at the zone-boundary point k = (0.5, 0, 0.5), to within 0.01 eV."], "on_the_method": {"known_error": "In our tests on ten ionic halides to which it gave 4 to 6 eV, HSE06 was 1.1 to 2.6 eV narrower than the measured band gap."}}, "run_times": {"this_property": ["HSE06 single point with band energies, 2 runs (10 atoms, 16 k-points): 15 s (bands at 3 k-points) and 21 s (bands at 4 k-points) on 16 vCPUs.", "HSE06+SOC single point with band energies (10 atoms, 16 k-points, bands at 4 k-points): 3.7 min on 16 vCPUs (Intel Xeon).", "Together these used 69 vCPU-minutes."]}}